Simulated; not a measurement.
{"formula": "Hf2ZrN", "space_group": "Cmmm", "property": "optical response and colour of a metal", "method": {"name": "r²SCAN", "program": "dft", "known_error": "In our tests on 21 metals, its reflectance near 633 nm missed the measured one by 4 percentage points in the median, but by 19 to 28 in copper, TiN and AuAl₂, and in an earlier test by 38 in VN."}, "notes": ["The spectrum is that of independent particles, without local fields or spin–orbit coupling. The free electrons' damping isn't calculated, but taken as 0.1 eV. The transitions between bands are smeared by 0.1 eV, and their lifetimes, which would smooth peaks and dips, are left out.", "A reflectance is a flat surface's at normal incidence, and the colour is that of its mirror reflection in daylight. They and ε are means over polarisations. The film is free-standing and has that mean ε, and the sunlight is AM1.5G. The sphere is far smaller than the wavelength, and a value for a range is a mean over photon energy.", "The lowest plasmon is taken as the first energy at which ε₁ rises through zero with an ε₂ under 2, or under 5 if that zero is sharp. The strongest peak of energy loss can lie far higher. Over 8 eV ε₁ often grazes zero, so the plasmon can be many eV wide, and another zero could have counted. Its energy hasn't been tested against measurement."], "values": {"unscreened_plasma_energy_of_free_electrons_eV": 3.74, "least_unscreened_plasma_energy_over_polarisations_eV": 3.01, "polarisation_of_plasmon_and_onset": "along c", "lowest_plasmon_eV": 16.63, "interband_onset_eV": null, "reflectance_percent": {"450 nm": 51, "550 nm": 53, "633 nm": 56, "650 nm": 56}, "permittivity_at_633_nm": {"ε1": 0.21, "ε2": 23}, "interband_ε2": {"0.5 eV": 41, "0.75 eV": 24, "1 eV": 19, "1.25 eV": 23, "1.5 eV": 26, "2 eV": 22, "3 eV": 13, "5 eV": 5.7}, "colour_CIELAB": {"L*": 78, "a*": 2, "b*": 3, "C*": 4}, "sunlight_absorbed_by_an_opaque_piece_percent": 46, "daylight_through_a_10_nm_film_percent": 24, "width_of_hyperbolic_range_eV": 0.0, "absorption_of_a_small_sphere_in_water_um2_per_um3": {"400 to 700 nm": 15, "700 to 1350 nm": 4.7}, "mean_interband_ε2_from_800_to_2500_nm": 25}, "structure": {"cell": {"a": 4.859, "b": 9.08, "c": 3.2}, "sites": [["Hf", "4i", 0, 0.1615, 0], ["Zr", "2c", 0.5, 0, 0.5], ["N", "2d", 0, 0, 0.5]], "relaxed_in": "r²SCAN", "starting_structure": "a calculated one, made by putting other elements into a structure from the Materials Project or the Crystallography Open Database and relaxing it with the learned potential PET-OMat"}, "ground_state": {"method": "r²SCAN", "program": "dft", "energy_above_hull_meV_per_atom": 6, "magnetic_order": "none"}, "notes_on_the_results": {"notes": ["The free electrons' plasma energy is 3.74 eV (3.0 along a, 3.8 along b and 4.3 along c). The plasmon is given for light polarised along c, where the crystal conducts best. That polarisation's ε₁ first rises through zero at 0.92 eV, but with an ε₂ of 9.4 that is too damped to count as a plasmon. The lowest zero that is sharp, or has little loss, is the plasmon at 16.63 eV.", "Up to 8 eV, the mean ε₂ of the transitions between bands has local peaks of 41 at 0.5 eV, 27 at 1.6 eV and 7.2 at 5.9 eV. For light polarised along c, the ε₂ of the transitions between bands is already over 1 at 0.3 eV, the lowest energy that is looked at, so no onset is given. A clear window, in which it stays under 1 just above the plasmon, is looked for only where the plasmon lies under 5 eV.", "At 633 nm, by axis, ε is −5.4 + 24i along a, −2.5 + 23i along b and 8.6 + 21i along c. Depending on the polarisation, it reflects 61% along a, 58% along b and 50% along c, a contrast of 11 points.", "Between 0.5 and 5 eV, a small sphere of it in water absorbs with its most prominent peak at 4.60 eV, where its cross-section for each volume is 67 μm² per μm³ and ε is −1.3 + 5.8i for the polarisation that absorbs most. The sphere's plasmon needs ε₁ near −3.5 and a small ε₂.", "From 5.97 eV to 8 eV, the highest that is looked at, ε₁ is negative for one polarisation and positive for another, and that is the widest of several such stretches. But to count as hyperbolic it has to be larger in size than ε₂ in both, and no such range is 0.05 eV wide. Within that stretch it comes nearest at 7.99 eV, where ε is −0.62 + 5.7i along a, −1.9 + 5.5i along b and 1.2 + 3.9i along c."]}, "run_times": {"this_property": ["r²SCAN single point with independent-particle optics (4 atoms, 880 k-points, 37 empty bands): 11 min on 4 vCPUs (AMD EPYC)."]}}